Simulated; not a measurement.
{"formula": "Rb2CuCdF6", "space_group": "Cmmm", "property": "magnetic ground state among collinear orders", "method": {"name": "r²SCAN+U (U = 3 eV on Cu)", "program": "dft", "known_error": "It can choose the wrong order, or give one to a crystal that really has none, and on three antiferromagnets of divalent Cu in our tests, r²SCAN with a U made the strongest coupling 1.3 to 1.9 times the measured one. Its competing phases and elements may have used any of our builds. Put on one zero, their energies agreed within 0.13 meV per atom in nine of ten, but about one magnetic run in fifty ended in another state."}, "notes": ["The moments are spins alone, and a site's is that within a sphere whose radius is about 0.4 of its atom's shortest bond.", "A label such as F3 counts that element's sites, in the structure's order.", "In our tests on five chlorides and bromides, the gap in r²SCAN with a U was up to 1.5 eV too narrow. We have tested no fluoride, whose gap may be several eV too narrow.", "With a U, an order of the d orbitals can distort a crystal far more than it really does."], "caution": "Some of these results are doubtful; see the notes after them.", "structure": {"cell": {"a": 8.288, "b": 8.527, "c": 4.355}, "sites": [["Rb", "4e", 0.25, 0.25, 0], ["Cu", "2c", 0.5, 0, 0.5], ["Cd", "2d", 0, 0, 0.5], ["F", "2a", 0, 0, 0], ["F", "2b", 0.5, 0, 0], ["F", "4h", 0.2709, 0, 0.5], ["F", "4j", 0, 0.2572, 0.5]], "relaxed_in": "r²SCAN+U (U = 3 eV on Cu)", "starting_structure": "a calculated one, made by putting other elements into a structure from the Materials Project or the Crystallography Open Database and relaxing it with the learned potential PET-OMat"}, "values": {"magnetic_order": "antiferromagnetic", "kind_of_order_is_decided_in_this_method": true, "net_moment_μB_per_formula_unit": 0.0, "site_moments_μB": {"Cu": [0.81, -0.81], "F3": [0.04, -0.04]}, "list_of_orders": [{"order": "the ground state's order (spins opposed in all of the Cu–Cu pairs at 4.36 Å and all at 5.95 Å)", "energy_meV_per_magnetic_atom": -2.9}, {"order": "spins opposed in all of the Cu–Cu pairs at 4.36 Å and half at 5.95 Å", "energy_meV_per_magnetic_atom": -2.1}, {"order": "spins opposed in none of the Cu–Cu pairs at 4.36 Å and all at 5.95 Å", "energy_meV_per_magnetic_atom": -2.1}, {"order": "spins opposed in all of the Cu–Cu pairs at 4.36 Å and none at 5.95 Å", "energy_meV_per_magnetic_atom": -1.3}, {"order": "parallel spins", "energy_meV_per_magnetic_atom": 0}]}, "ground_state": {"method": "r²SCAN+U", "program": "dft", "energy_above_hull_meV_per_atom": 14}, "notes_on_the_results": {"notes": ["By their coarse meshes of k-points, the list's energies can be several meV off.", "The crystal's relaxation began in space group P4/mmm with 10 atoms in the primitive cell, and didn't keep that symmetry.", "Spins are opposed in all of the Cu–Cu pairs at 4.36 Å and in all at 5.95 Å. The pairs that F bridges at over 140° are Cu–F–Cu at 4.36 Å (180°), all opposed.", "This is the lowest state found from seven collinear starts. The list's distances and energies, per Cu, are from rougher runs with fewer k-points, on the structure relaxed from parallel spins. With the two compared states relaxed and with the full k-points, this state lies 3.0 meV per Cu below parallel spins. The list leaves out further states, from −1.1 up.", "The electrons with a U may settle in several states, and this is the lowest that a search found in this cell. The orbitals with a U have less symmetry than the starting structure, and the atoms were free to follow."]}}